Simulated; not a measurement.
{"series": "recombinative desorption, as the cover of the other sites changes (reaction: H* + H* → H₂(g); crystal: Ge; face: (001)-2×1; top layers: with its top layer of Si; at neighbouring atoms of two dimers in one row (Si–H and Si–H))", "what_changes": "the cover of the other sites", "about": "These values are gathered from the members' own records, and the series may have further members that aren't given here. A pair of members is compared in the methods that have both. The methods disagree on it if two put it in opposite orders, each by more than any stated margin, and it's otherwise too close to tell if one is within that margin. Signs are counted likewise. A percentage is null where the mean size is within the margin. Agreement between methods doesn't show that they're right.", "quantities": [{"quantity": "the barrier from the lowest earlier minimum on the surface to the saddle, in eV", "methods_and_checks": ["Plane-wave PAW DFT on slabs in the DFT code, with no zero-point terms. A learned potential proposed the structures, r²SCAN+rVV10 converged them, and any other method is a single point on those. This sort of step missed our check against measurements. Against 6 measured barriers to the desorption of H₂ from Si, Ge and diamond, and of HCl and HBr from Ge, with zero-point terms added and the lowest of our mechanisms for each, r²SCAN+rVV10 was off by 0.33 eV on average (15% of their mean size), and too high in 4. On the same structures the error was 0.34 eV (15%) in HSE06-D3(BJ), 0.43 eV (19%) in rev-vdW-DF2, 0.49 eV (21%) in RPBE. Of 8 differences over 0.3 eV between those cases, r²SCAN+rVV10 had the right sign in 8, and was off by 0.63 eV (39%) on average. Most of the references rest on desorption peaks with an assumed prefactor, and are uncertain by about 15%. The largest misses, on diamond, are each for one mechanism. RPBE has no dispersion term, so can put a state that dispersion binds, as it does a large adsorbed molecule, far too high. The methods' agreement is therefore also counted without it."], "members": [{"member": "H", "r²SCAN+rVV10": 2.35, "HSE06-D3(BJ)": 2.34, "rev-vdW-DF2": 2.06, "RPBE": 2.11}, {"member": "none", "note": "Its own record lists a doubt. In one of its states a bare dimer is flat, and the methods disagree on what that costs.", "r²SCAN+rVV10": 2.27, "HSE06-D3(BJ)": 2.25, "rev-vdW-DF2": 1.99, "RPBE": 2.04}], "agreement": {"margin": 0.03, "all methods but RPBE": {"on_each_member's_sign": {"agree": 2, "disagree": 0}, "on_each_pair's_order": {"agree": 1, "disagree": 0}}, "all methods": {"on_each_member's_sign": {"agree": 2, "disagree": 0}, "on_each_pair's_order": {"agree": 1, "disagree": 0}}, "HSE06-D3(BJ) against r²SCAN+rVV10": {"on_each_member's_sign": {"agree": 2, "disagree": 0}, "on_each_pair's_order": {"agree": 1, "disagree": 0}, "mean_difference": -0.015, "mean_absolute_difference_as_percent_of_the_mean_size": 0.6, "mean_absolute_difference_in_changes_between_members_as_percent_of_their_mean_size": 12.5}, "rev-vdW-DF2 against r²SCAN+rVV10": {"on_each_member's_sign": {"agree": 2, "disagree": 0}, "on_each_pair's_order": {"agree": 1, "disagree": 0}, "mean_difference": -0.285, "mean_absolute_difference_as_percent_of_the_mean_size": 12.3, "mean_absolute_difference_in_changes_between_members_as_percent_of_their_mean_size": 12.5}, "RPBE against r²SCAN+rVV10": {"on_each_member's_sign": {"agree": 2, "disagree": 0}, "on_each_pair's_order": {"agree": 1, "disagree": 0}, "mean_difference": -0.235, "mean_absolute_difference_as_percent_of_the_mean_size": 10.2, "mean_absolute_difference_in_changes_between_members_as_percent_of_their_mean_size": 12.5}}}, {"quantity": "the largest rise on the whole way from the reactants to the products, any desorption included, in eV", "methods_and_checks": ["Plane-wave PAW DFT on slabs in the DFT code, with no zero-point terms. A learned potential proposed the structures, r²SCAN+rVV10 converged them, and any other method is a single point on those. This sort of step missed our check against measurements. Against 6 measured barriers to the desorption of H₂ from Si, Ge and diamond, and of HCl and HBr from Ge, with zero-point terms added and the lowest of our mechanisms for each, r²SCAN+rVV10 was off by 0.33 eV on average (15% of their mean size), and too high in 4. On the same structures the error was 0.34 eV (15%) in HSE06-D3(BJ), 0.43 eV (19%) in rev-vdW-DF2, 0.49 eV (21%) in RPBE. Of 8 differences over 0.3 eV between those cases, r²SCAN+rVV10 had the right sign in 8, and was off by 0.63 eV (39%) on average. Most of the references rest on desorption peaks with an assumed prefactor, and are uncertain by about 15%. The largest misses, on diamond, are each for one mechanism. RPBE has no dispersion term, so can put a state that dispersion binds, as it does a large adsorbed molecule, far too high. The methods' agreement is therefore also counted without it."], "members": [{"member": "H", "r²SCAN+rVV10": 2.35, "HSE06-D3(BJ)": 2.34, "rev-vdW-DF2": 2.17, "RPBE": 2.11}, {"member": "none", "note": "Its own record lists a doubt. In one of its states a bare dimer is flat, and the methods disagree on what that costs.", "r²SCAN+rVV10": 2.27, "HSE06-D3(BJ)": 2.25, "rev-vdW-DF2": 1.99, "RPBE": 2.04}], "agreement": {"margin": 0.03, "all methods but RPBE": {"on_each_member's_sign": {"agree": 2, "disagree": 0}, "on_each_pair's_order": {"agree": 1, "disagree": 0}}, "all methods": {"on_each_member's_sign": {"agree": 2, "disagree": 0}, "on_each_pair's_order": {"agree": 1, "disagree": 0}}, "HSE06-D3(BJ) against r²SCAN+rVV10": {"on_each_member's_sign": {"agree": 2, "disagree": 0}, "on_each_pair's_order": {"agree": 1, "disagree": 0}, "mean_difference": -0.015, "mean_absolute_difference_as_percent_of_the_mean_size": 0.6, "mean_absolute_difference_in_changes_between_members_as_percent_of_their_mean_size": 12.5}, "rev-vdW-DF2 against r²SCAN+rVV10": {"on_each_member's_sign": {"agree": 2, "disagree": 0}, "on_each_pair's_order": {"agree": 1, "disagree": 0}, "mean_difference": -0.23, "mean_absolute_difference_as_percent_of_the_mean_size": 10.0, "mean_absolute_difference_in_changes_between_members_as_percent_of_their_mean_size": 125.0}, "RPBE against r²SCAN+rVV10": {"on_each_member's_sign": {"agree": 2, "disagree": 0}, "on_each_pair's_order": {"agree": 1, "disagree": 0}, "mean_difference": -0.235, "mean_absolute_difference_as_percent_of_the_mean_size": 10.2, "mean_absolute_difference_in_changes_between_members_as_percent_of_their_mean_size": 12.5}}}, {"quantity": "the reaction energy, in eV", "methods_and_checks": ["Plane-wave PAW DFT on slabs in the DFT code, with no zero-point terms. A learned potential proposed the structures, r²SCAN+rVV10 converged them, and any other method is a single point on those. This sort of step missed our check against measurements. Against 6 measured barriers to the desorption of H₂ from Si, Ge and diamond, and of HCl and HBr from Ge, with zero-point terms added and the lowest of our mechanisms for each, r²SCAN+rVV10 was off by 0.33 eV on average (15% of their mean size), and too high in 4. On the same structures the error was 0.34 eV (15%) in HSE06-D3(BJ), 0.43 eV (19%) in rev-vdW-DF2, 0.49 eV (21%) in RPBE. Of 8 differences over 0.3 eV between those cases, r²SCAN+rVV10 had the right sign in 8, and was off by 0.63 eV (39%) on average. Most of the references rest on desorption peaks with an assumed prefactor, and are uncertain by about 15%. The largest misses, on diamond, are each for one mechanism. RPBE has no dispersion term, so can put a state that dispersion binds, as it does a large adsorbed molecule, far too high. The methods' agreement is therefore also counted without it."], "members": [{"member": "H", "r²SCAN+rVV10": 2.28, "HSE06-D3(BJ)": 2.31, "rev-vdW-DF2": 2.17, "RPBE": 2.04}, {"member": "none", "note": "Its own record lists a doubt. In one of its states a bare dimer is flat, and the methods disagree on what that costs.", "r²SCAN+rVV10": 1.98, "HSE06-D3(BJ)": 1.85, "rev-vdW-DF2": 1.42, "RPBE": 1.31}], "agreement": {"margin": 0.03, "all methods but RPBE": {"on_each_member's_sign": {"agree": 2, "disagree": 0}, "on_each_pair's_order": {"agree": 1, "disagree": 0}}, "all methods": {"on_each_member's_sign": {"agree": 2, "disagree": 0}, "on_each_pair's_order": {"agree": 1, "disagree": 0}}, "HSE06-D3(BJ) against r²SCAN+rVV10": {"on_each_member's_sign": {"agree": 2, "disagree": 0}, "on_each_pair's_order": {"agree": 1, "disagree": 0}, "mean_difference": -0.05, "mean_absolute_difference_as_percent_of_the_mean_size": 3.8, "mean_absolute_difference_in_changes_between_members_as_percent_of_their_mean_size": 53.3}, "rev-vdW-DF2 against r²SCAN+rVV10": {"on_each_member's_sign": {"agree": 2, "disagree": 0}, "on_each_pair's_order": {"agree": 1, "disagree": 0}, "mean_difference": -0.335, "mean_absolute_difference_as_percent_of_the_mean_size": 15.7, "mean_absolute_difference_in_changes_between_members_as_percent_of_their_mean_size": 150.0}, "RPBE against r²SCAN+rVV10": {"on_each_member's_sign": {"agree": 2, "disagree": 0}, "on_each_pair's_order": {"agree": 1, "disagree": 0}, "mean_difference": -0.455, "mean_absolute_difference_as_percent_of_the_mean_size": 21.4, "mean_absolute_difference_in_changes_between_members_as_percent_of_their_mean_size": 143.3}}}]}